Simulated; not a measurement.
{"formula": "La2Ni3AgAs4", "space_group": "P-4m2", "property": "relaxed structure and formation energy", "method": {"name": "r²SCAN", "program": "dft", "known_error": "On compounds other than oxides and halides in our tests, it missed measured formation enthalpies by 0.06 eV per atom and volumes by 1.6% on average. Its competing phases and elements may have used any of our builds. Put on one zero, their energies agreed within 0.13 meV per atom in nine of ten, but about one magnetic run in fifty ended in another state."}, "notes": ["A learned potential took the relaxation's first steps, and DFT finished it. No distortion of lower symmetry was looked for, except any that an order of spins or orbitals brings, so the crystal may be unstable against one.", "In our tests the cohesive energies of 22 transition metals missed by 0.4 eV per atom on average, and a compound carries its elements' errors in proportion.", "The states at the Fermi level are averaged over about 0.1 eV.", "A label such as Ni1 counts that element's sites, in the structure's order.", "The formation energy is relative to double hcp La, ferromagnetic fcc Ni, fcc Ag and black As (not its usual form).", "Our list of phases has no other structure of this formula, so none was compared."], "values": {"formation_energy_eV_per_atom": -0.842, "energy_above_hull_meV_per_atom": 55, "cohesive_energy_eV_per_atom": 4.46, "band_gap_eV": 0.0, "states_at_fermi_level_per_eV_per_atom": 0.38, "unenhanced_sommerfeld_coefficient_mJ_per_K2_per_mol_of_atoms": 0.89, "density_g_per_cm3": 7.91, "volume_Å3_per_atom": 18.08, "magnetic_order": "none", "dimensions_of_bonding": 3, "is_polar": false, "nearest_neighbours_Å": {"Ni–As": 2.39, "Ag–As": 2.58, "La–As": 3.19}, "neighbours": {"La": "8 As (4 at 3.19 and 4 at 3.24 Å), 7 Ni (2 at 3.30, 4 at 3.33 and 1 at 3.37 Å) and 2 Ag at 3.30 Å [1 more As at 3.89 Å]", "Ni1": "4 As at 2.58 Å, 4 Ag at 3.06 Å and 4 La at 3.30 Å [NiAs₄ tetrahedron, angles 107 to 114°]", "Ni2": "5 As (4 at 2.39 and 1 at 2.40 Å) and 5 La (4 at 3.33 and 1 at 3.37 Å) [distorted NiAs₅ square pyramid]", "Ag": "4 As at 2.58 Å, 4 Ni at 3.06 Å and 4 La at 3.30 Å [AgAs₄ tetrahedron, angles 107 to 114°]", "As1 and As2": "4 Ni at 2.39 Å and 4 La at 3.19 Å", "As3": "3 Ni (1 at 2.40 and 2 at 2.58 Å), 2 Ag at 2.58 Å and 4 La at 3.24 Å"}, "shortest_distances_of_other_pairs_Å": {"Ni–Ni": 3.69}, "lowest_mixture_of_other_formulas": [{"formula": "LaNi2As2", "space_group": "Pnma", "share_of_atoms": 0.667, "formation_energy_eV_per_atom": -0.936, "structure_is_from": "our own calculations"}, {"formula": "LaAs", "space_group": "Fm-3m", "share_of_atoms": 0.133, "formation_energy_eV_per_atom": -1.838, "structure_is_from": "the Materials Project"}, {"formula": "NiAs2", "space_group": "Pnnm", "share_of_atoms": 0.1, "formation_energy_eV_per_atom": -0.28, "structure_is_from": "the Materials Project"}, {"formula": "Ag", "share_of_atoms": 0.1}], "energy_above_that_mixture_meV_per_atom": 55}, "structure": {"cell": {"a": 4.325, "c": 9.666}, "sites": [["La", "2g", 0, 0.5, 0.2572], ["Ni", "1a", 0, 0, 0], ["Ni", "2g", 0, 0.5, 0.6064], ["Ag", "1b", 0.5, 0.5, 0], ["As", "1c", 0.5, 0.5, 0.5], ["As", "1d", 0, 0, 0.5], ["As", "2g", 0, 0.5, 0.8545]], "relaxed_in": "r²SCAN", "before_relaxation": {"source": "a calculated one from the Alexandria database", "space_group": "P-4m2", "cell": {"a": 4.334, "c": 9.784}, "sites": [["La", "2g", 0, 0.5, 0.2579], ["Ni", "1a", 0, 0, 0], ["Ni", "2g", 0, 0.5, 0.6092], ["Ag", "1b", 0.5, 0.5, 0], ["As", "1c", 0.5, 0.5, 0.5], ["As", "1d", 0, 0, 0.5], ["As", "2g", 0, 0.5, 0.8541]]}}, "notes_on_the_results": {"notes": ["The hull is built from a list of measured and predicted phases of these elements, in the same method. Most of those were relaxed by a learned potential and then loosely by DFT, which in a few left the potential's cell as it was. Where a further search of such a phase's structure and magnetic order ended lower and lowers the hull, that result counts.", "Through its 8 As, La shares faces with 4 La and 5 Ni, edges with 4 La, 2 Ni and 2 Ag, and corners with 4 La, 8 Ni and 4 Ag. Through its 4 As, Ni1 shares edges with 4 La and 4 Ag, and corners with 8 La and 8 Ni (Ni–As–Ni 114 to 123°). Through its 5 As, Ni2 shares faces with 5 La, edges with 4 Ni, and corners with 4 La, 6 Ni (Ni–As–Ni 123 to 129°) and 2 Ag. Through its 4 As, Ag shares edges with 4 La and 4 Ni, and corners with 8 La, 4 Ni and 4 Ag (Ag–As–Ag 114°).", "No lower state came from starting with parallel or opposed spins."]}, "run_times": {"relaxation_and_ground_state": ["The learned potential PET-OMat, first guess at the structure, which DFT may not use (10 atoms): 11 s on 4 vCPUs (AMD EPYC).", "r²SCAN single point, 9 runs (10 atoms): from 18 s (192 k-points, light settings) to 70 s (192 k-points, spin-polarised, light settings) on 4 vCPUs (Intel Xeon), summing to 5.8 min.", "r²SCAN single point, 3 runs (20 atoms, spin-polarised, light settings): from 15 s to 31 s (both of those: 98 k-points) on 16 vCPUs, summing to 74 s.", "r²SCAN relaxation (10 atoms, 216 k-points, 6 steps): 56 s on 4 vCPUs (Intel Xeon).", "r²SCAN single point with band energies (10 atoms, 256 k-points, bands at 126 k-points): 24 s on 16 vCPUs (Intel Xeon).", "Together these used 54 vCPU-minutes."]}}